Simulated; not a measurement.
{"formula": "Ca2MgWO6", "space_group": "C2/m", "property": "refractive index and optical absorption", "method": {"name": "r²SCAN by independent particles, moved to HSE06's gap, without excitons, local fields, phonons or spin–orbit coupling", "program": "dft", "known_error": "In our tests on 54 crystals with direct gaps over 1.2 eV, it missed the refractive index measured below the gap by 3% on average, while Abbe numbers were about a quarter too high, and absorption near the edge was often only half the measured."}, "notes": ["If p, d or f levels of W form a band edge, spin–orbit coupling mixes them, which can brighten a weak or forbidden transition, though not one that parity forbids, and can shrink the spread between polarisations.", "The onsets share the error of HSE06's gap. In our tests on 35 oxides of early transition metals to which it gave over 4 eV, HSE06's gap was always wider than the measured one, mostly an edge of absorption, by 1.0 eV on average.", "Coordinates of k are in the reciprocal axes of the conventional cell.", "The remaining notes are on the crystal's structure and ground state.", "In a wide-gap oxide of Ti, V, Nb, Ta, Mo or W, the gap in r²SCAN is typically 0 to 15% below the measured edge of absorption, by our tests."], "structure": {"cell": {"a": 9.448, "b": 5.486, "c": 5.484, "beta": 125.19}, "sites": [["Ca", "4i", 0.2497, 0, 0.733], ["Mg", "2a", 0, 0, 0], ["W", "2d", 0, 0.5, 0.5], ["O", "4i", 0.2617, 0, 0.1664], ["O", "8j", 0.052, 0.2562, 0.312]], "relaxed_in": "r²SCAN", "starting_structure": "a calculated one from the Alexandria database"}, "values": {"refractive_index_at_long_wavelengths": 2.05, "electronic_permittivity": 4.19, "refractive_index_at_589_nm": 2.1, "refractive_index_at_589_nm_by_polarisation": {"along b": 2.09, "along c": 2.1, "perpendicular to the bc plane": 2.11}, "birefringence_at_long_wavelengths": 0.018, "birefringence_at_589_nm": 0.02, "abbe_number": 26, "onset_of_direct_absorption_at_1_per_μm_eV": 4.94, "onset_above_band_gap_eV": 0.26, "onset_of_direct_absorption_at_10_per_μm_eV": 5.16, "direct_absorption_at_589_nm_per_μm": 0, "efficiency_of_an_ideal_solar_cell_0.5_μm_thick_by_direct_absorption_percent": 0.0}, "ground_state": {"method": "r²SCAN", "program": "dft", "energy_above_hull_meV_per_atom": 19, "magnetic_order": "none"}, "notes_on_the_results": {"notes": ["Every transition is moved up by 1.04 eV, which makes the least direct gap 4.68 eV, as in HSE06. That is also its band gap.", "The transition across r²SCAN's least direct gap, at the zone-boundary point k = (1, 0, 0), is forbidden or nearly so: its Kane energy 2|p|²/m is under 0.01 eV. The first transition at that point whose mean Kane energy is 1 eV or more lies 0.59 eV higher.", "Some polarisation reaches 1 per μm at 4.90 eV, and at 5.07 eV all of them do, a spread of 0.17 eV. The first polarisation lies along b and the last at 62° from a, 90° apart.", "Up to 12 eV, the mean ε₂, smoothed by 0.1 eV, has peaks of 8.9 at 5.6 eV, 5.5 at 9.5 eV and 5.9 at 11.5 eV.", "Spin–orbit coupling, which is left out, narrows the band gap by 0.06 eV, but hardly changes the least direct one.", "The remaining notes are on the crystal's structure and ground state.", "The crystal lies 19 meV per atom above another structure of this formula, a measured one (COD 2013468) in space group P2_1/c."]}, "run_times": {"this_property": ["HSE06 single point with band energies (10 atoms, 48 k-points, bands at 7 k-points): 12 s on 16 vCPUs (AMD EPYC).", "r²SCAN single point with independent-particle optics (10 atoms, 5×5×5 k-mesh, 83 bands, k·p interpolation between the k-points): 46 s on 4 vCPUs (AMD EPYC).", "r²SCAN single point with independent-particle optics (10 atoms, 5×5×5 k-mesh, 1 k-point for the optics, 32 empty bands): 12 s on 4 vCPUs (AMD EPYC).", "Together these used 7.1 vCPU-minutes."]}}